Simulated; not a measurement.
{"formula": "ScTi3Fe8", "space_group": "R3m", "property": "Bader charges", "method": {"name": "r²SCAN, with Bader's analysis of the density", "program": "our DFT code", "known_error": "In our tests on over 100 crystals, our DFT code's and VASP's mean charges of an element differed by 0.01 e in the median, and by about 0.3 e at most, in perchlorates, where our DFT code's match a calculation with all the electrons."}, "notes": ["Sites are numbered by element in the order of the structure's list, and are given only where an element's atoms differ by 0.05 e or more.", "A Bader charge is not an oxidation state: in a salt it's usually smaller, and in an alloy it also counts how the atoms share the space.", "Our own script averages the atoms' charges, and gives any maximum of the density on a bond between two like atoms of a non-metal or metalloid to those atoms.", "Electrons between the atoms, as in an electride, count as an atom's unless the density has a maximum there.", "The remaining notes are on the crystal's structure and ground state.", "r²SCAN puts the magnetic metals Cr, Fe and Co too low in energy beside many of their compounds, so one that has been made can seem unstable, most of all where that element is among its competing phases.", "r²SCAN can give a metal moments that are too large, or that the real one lacks, and can choose the wrong order."], "structure": {"cell": {"a": 4.871, "c": 23.869}, "sites": [["Sc", "3a", 0, 0, 0], ["Ti", "3a", 0, 0, 0.1256], ["Ti", "3a", 0, 0, 0.4998], ["Ti", "3a", 0, 0, 0.6241], ["Fe", "3a", 0, 0, 0.3124], ["Fe", "3a", 0, 0, 0.8125], ["Fe", "9b", 0.1662, 0.8338, 0.3968], ["Fe", "9b", 0.1671, 0.8329, 0.8948]], "relaxed_in": "r²SCAN", "starting_structure": "a guess, made by putting other elements into another crystal's structure, and relaxing or resizing it with learned potentials"}, "values": {"mean_charges_e": {"Sc": 1.46, "Ti": 1.24, "Fe": -0.65}, "charges_of_unlike_sites_e": {"Ti1": 1.25, "Ti2": 1.26, "Ti3": 1.2}, "mean_basin_volumes_Å3": {"Sc": 10.5, "Ti": 11.3, "Fe": 14.9}}, "ground_state": {"method": "r²SCAN", "program": "our DFT code", "energy_above_hull_meV_per_atom": 1, "magnetic_order": "ferrimagnetic"}, "run_times": {"this_property": ["Our DFT code, r²SCAN single point with Bader charges (12 atoms, 500 k-points, spin-polarised): 45 s on 16 vCPUs (AMD EPYC)."]}}